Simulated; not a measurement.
{"formula": "FeSe2", "space_group": "Pa-3", "property": "refractive index and optical absorption", "method": {"name": "r²SCAN by independent particles, moved to HSE06's gap, without excitons, local fields, phonons or spin–orbit coupling", "program": "dft"}, "notes": ["The onsets share the error of HSE06's gap. In our tests on eight compounds of Cr, Fe, Co or Ni without moments, HSE06's gap was always wider than the measured one, by 0.5 to 2.3 eV, about as much as it lay above plain r²SCAN's.", "The remaining notes are on the crystal's structure and ground state.", "A real form can lie above another if it is made at high pressure or temperature. DFT can also misrank two forms, as r²SCAN puts rutile above anatase, and hcp Co above bcc."], "caution": "Some of these results are doubtful; see the notes after them.", "structure": {"cell": {"a": 5.771}, "sites": [["Fe", "4a", 0, 0, 0], ["Se", "8c", 0.3775, 0.3775, 0.3775]], "relaxed_in": "r²SCAN", "starting_structure": "a calculated one from the Materials Project"}, "values": {"refractive_index_at_long_wavelengths": 3.67, "electronic_permittivity": 13.4, "refractive_index_at_589_nm": 4.25, "abbe_number": null, "onset_of_direct_absorption_at_1_per_μm_eV": 1.67, "onset_above_band_gap_eV": 0.08, "onset_of_direct_absorption_at_10_per_μm_eV": 2.62, "direct_absorption_at_589_nm_per_μm": 1.4, "efficiency_of_an_ideal_solar_cell_0.5_μm_thick_by_direct_absorption_percent": 24.5}, "ground_state": {"method": "r²SCAN", "program": "dft", "energy_above_hull_meV_per_atom": 52, "magnetic_order": "none"}, "notes_on_the_results": {"notes": ["The shift to HSE06's gap, of 1.12 eV, is probably set by d or f levels. It would then be false for the other transitions, and this spectrum far from the real one.", "Every transition is moved up by 1.12 eV, which makes the least direct gap 1.58 eV, as in HSE06. That is also its band gap.", "The transition across r²SCAN's least direct gap, at Γ, is weak: its Kane energy 2|p|²/m is 0.25 eV, as a mean over polarisations. That is summed over the 3 transitions within about 0.03 eV of the lowest. The first transition at that point whose mean Kane energy is 1 eV or more lies 0.70 eV higher.", "Up to 9 eV, the mean ε₂, smoothed, has peaks of 21 at 3.6 eV, 21 at 4.6 eV and 6.0 at 8.6 eV.", "Light of 589 nm lies above the direct gap, so the index there is the real part of a complex one, which we haven't tested and which can change fast with the wavelength. The index rises by 0.6264 from 656 to 486 nm, for an Abbe number of 5.2, which doesn't count, since the crystal absorbs at or near those wavelengths.", "Sunlight (AM1.5G) offers 26.1 mA/cm² above the band gap of 1.58 eV, of which a film 500 nm thick on a mirror, with no reflection at its front, absorbs 20.8. With only the radiative loss of a perfect absorber with that gap, a film's efficiency would be 24.5%. That is as uncertain as the absorption near the edge.", "The shift exceeds the gap that it corrects, so the strength of the absorption near the edge is uncertain.", "If this gap lies between the filled and the empty d levels of Fe, HSE06 may overstate it, since in pyrite it sets such levels over 1 eV farther apart than GW does (Zhang and Jiang, 2021, Front. Chem. 9, 747972). The onsets would then be too high, and the index too low.", "The remaining notes are on the crystal's structure and ground state.", "Another structure of this formula, a measured one (COD 9017436) in space group Pnnm, lies 31 meV per atom below the crystal.", "In r²SCAN, a gap as narrow as this crystal's is often half the real one, or less."], "on_the_method": {"known_error": "In our test on pyrite, in which so large a shift was set by d levels, this method put the edge of absorption over 1 eV too high."}}, "run_times": {"this_property": ["HSE06 single point with band energies (12 atoms, 5×5×5 k-mesh, bands at 4 k-points): 26 s on 16 vCPUs (AMD EPYC).", "r²SCAN single point with independent-particle optics, 2 runs (12 atoms, 250 k-points): 15 s (1 k-point for the optics, 35 empty bands) and 6.7 min (60 empty bands) on 4 vCPUs (AMD EPYC).", "Together these used 35 vCPU-minutes."]}}